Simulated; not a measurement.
{"formula": "Sr3Nb2O7", "space_group": "I4/mmm", "property": "relaxed structure and formation energy", "method": {"name": "r²SCAN", "program": "dft", "known_error": "On oxides and halides in our tests, it missed measured formation enthalpies by 0.07 eV per atom and volumes by 1% on average. Its competing phases and elements may have used any of our builds. Put on one zero, their energies agreed within 0.13 meV per atom in nine of ten, but about one magnetic run in fifty ended in another state."}, "notes": ["A learned potential took the relaxation's first steps, and DFT finished it. No distortion of lower symmetry was looked for, except any that an order of spins or orbitals brings, so the crystal may be unstable against one.", "The hull is built from a list of measured and predicted phases of these elements, in the same method. Most of those were relaxed by a learned potential and then loosely by DFT, which in a few left the potential's cell as it was.", "In our tests the cohesive energies of 22 transition metals missed by 0.4 eV per atom on average, and a compound carries its elements' errors in proportion.", "The states at the Fermi level are averaged over about 0.1 eV.", "A label such as Sr1 counts that element's sites, in the structure's order.", "The formation energy is relative to fcc Sr (ferromagnetic in r²SCAN, unlike the real metal; the moments lower that metal by about 8 meV per Sr atom), bcc Nb and O₂ molecules.", "Our list of phases has no other structure of this formula, so none was compared."], "structure": {"cell": {"a": 4.022, "c": 20.754}, "sites": [["Sr", "2a", 0, 0, 0], ["Sr", "4e", 0, 0, 0.1862], ["Nb", "4e", 0, 0, 0.4024], ["O", "2b", 0, 0, 0.5], ["O", "4e", 0, 0, 0.3027], ["O", "8g", 0, 0.5, 0.0969]], "relaxed_in": "r²SCAN", "before_relaxation": {"source": "a calculated one, made by putting other elements into a structure from the Materials Project or the Crystallography Open Database and relaxing it with the learned potential PET-OMat", "space_group": "I4/mmm", "cell": {"a": 4.084, "c": 20.89}, "sites": [["Sr", "2a", 0, 0, 0], ["Sr", "4e", 0, 0, 0.1858], ["Nb", "4e", 0, 0, 0.4015], ["O", "2b", 0, 0, 0.5], ["O", "4e", 0, 0, 0.3019], ["O", "8g", 0, 0.5, 0.0978]]}}, "values": {"formation_energy_eV_per_atom": -3.07, "energy_above_hull_meV_per_atom": 12, "cohesive_energy_eV_per_atom": 6.25, "band_gap_eV": 0.0, "states_at_fermi_level_per_eV_per_atom": 0.21, "unenhanced_sommerfeld_coefficient_mJ_per_K2_per_mol_of_atoms": 0.5, "density_g_per_cm3": 5.55, "volume_Å3_per_atom": 13.99, "magnetic_order": "none", "dimensions_of_bonding": 3, "is_polar": false, "nearest_neighbours_Å": {"Nb–O": 2.01, "Sr–O": 2.42}, "neighbours": {"Sr1": "12 O at 2.84 Å [SrO₁₂ cuboctahedron]", "Sr2": "9 O (1 at 2.42, 4 at 2.73 and 4 at 2.85 Å)", "Nb": "6 O (4 at 2.01, 1 at 2.03 and 1 at 2.07 Å) [NbO₆ octahedron]", "O1": "2 Nb at 2.03 Å (180° apart) and 4 Sr at 2.84 Å", "O2": "1 Nb at 2.07 Å and 5 Sr (1 at 2.42 and 4 at 2.85 Å)", "O3": "2 Nb at 2.01 Å (179° apart) and 4 Sr (2 at 2.73 and 2 at 2.84 Å)"}, "shortest_distances_of_other_pairs_Å": {"Sr–Nb": 3.39, "Sr–Sr": 3.86}, "lowest_mixture_of_other_formulas": [{"formula": "Sr6Nb2O11", "space_group": "P1", "share_of_atoms": 0.396, "formation_energy_eV_per_atom": -3.145, "structure_is_from": "Alexandria"}, {"formula": "Sr4Nb2O9", "space_group": "P6_3/m", "share_of_atoms": 0.312, "formation_energy_eV_per_atom": -3.182, "structure_is_from": "the Materials Project"}, {"formula": "SrNb2O4", "space_group": "Pbcm", "share_of_atoms": 0.292, "formation_energy_eV_per_atom": -2.891, "structure_is_from": "the Materials Project"}], "energy_above_that_mixture_meV_per_atom": 12}, "notes_on_the_results": {"notes": ["Through its 12 O, Sr1 shares faces with 6 Sr and 8 Nb, and corners with 12 Sr. Through its 9 O, Sr2 shares faces with 5 Sr and 4 Nb, edges with 4 Sr, and corners with 8 Sr and 1 Nb. Through its 6 O, Nb shares faces with 8 Sr, and corners with 1 Sr and 5 Nb (Nb–O–Nb 179 to 180°).", "The relaxed crystal is itself among the listed phases, one built by analogy with a form of Sr₃V₂O₇.", "No lower state came from starting with parallel or opposed spins. The relaxation ended with a net 0.16 μB in its cell of 12 atoms, which counts as only a trace, so the final run had no spin."]}, "run_times": {"relaxation_and_ground_state": ["The learned potential PET-MAD, first guess at the structure, which DFT may not use (12 atoms): 12 s on 4 vCPUs (Intel Xeon).", "r²SCAN single point, 10 runs: from 5 s (12 atoms, 128 k-points, light settings) to 16 s (24 atoms, 50 k-points, spin-polarised, light settings) on 4 vCPUs (AMD EPYC), summing to 99 s.", "r²SCAN single point, 3 runs (24 atoms, spin-polarised, light settings): from 5 s (64 k-points) to 12 s (100 k-points) on 16 vCPUs (AMD EPYC), summing to 26 s.", "r²SCAN relaxation, 2 runs (12 atoms, 243 k-points, spin-polarised, 6 steps): 14 s each on 16 vCPUs (AMD EPYC).", "r²SCAN single point with band energies (12 atoms, 256 k-points, bands at 157 k-points): 9 s on 16 vCPUs (AMD EPYC).", "Together these used 24 vCPU-minutes."]}}